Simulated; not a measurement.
{"formula": "BaMnFeF7", "space_group": "P2_1/c", "property": "surface energy and band edges", "of": {"face": "(0 1 1)", "termination": "F, with F at 0.14 Å, half a plane of F at 0.52 Å and BaFeF at 1.35 Å beneath it as cut"}, "method": {"name": "r²SCAN+U (U = 1.7 eV on Mn and 2.5 eV on Fe) on a slab, with HSE06 for the band edges that are marked so", "program": "dft", "known_error": "Magnets with a gap are untested, and on ten faces of other crystals ionisation energies were on average 0.8 eV too low in r²SCAN and 0.4 eV off in HSE06, and up to 1.7 and 1.1 too low. No slab in those tests had a U."}, "notes": ["The slab was started in the crystal's magnetic order, and no other was tried at the face.", "The band edges are the crystal's own, and leave out the face's states in the gap.", "The moments are sizes, for each element's outermost atoms, however deep those lie. Each is within a sphere whose radius is about 0.4 of its atom's shortest bond, so a change in that bond at the face changes the value by that alone.", "The cut isn't flat, but goes round some atoms.", "The cut breaks 20.3 Ba–F (2.67 to 3.09 Å) and 2.5 Mn–F (2.14 Å) bonds per nm², for the two new faces together.", "With a U, the d or f electrons at a face may have several states, and no other was sought.", "The slab is bare and stoichiometric. A learned potential (PET-OMat) chose its cut and starting positions, from which r²SCAN+U relaxed it, with its middle held. A reconstruction may have been missed.", "The remaining notes are on the crystal's structure and ground state.", "In our tests on five chlorides and bromides, the gap in r²SCAN with a U was up to 1.5 eV too narrow. We have tested no fluoride, whose gap may be several eV too narrow.", "r²SCAN+U can choose the wrong magnetic order, or give one to a crystal that really has none."], "structure": {"cell": {"a": 5.513, "b": 10.99, "c": 9.16, "beta": 94.55}, "sites": [["Ba", "4e", 0.2277, 0.1678, 0.0411], ["Mn", "4e", 0.188, 0.5642, 0.1197], ["Fe", "4e", 0.3058, 0.6214, 0.7349], ["F", "4e", 0.013, 0.5185, 0.7176], ["F", "4e", 0.0988, 0.735, 0.2129], ["F", "4e", 0.1423, 0.1, 0.5076], ["F", "4e", 0.2871, 0.5961, 0.5235], ["F", "4e", 0.3433, 0.6471, 0.9429], ["F", "4e", 0.4056, 0.2151, 0.7841], ["F", "4e", 0.4922, 0.0296, 0.2531]], "relaxed_in": "r²SCAN+U (U = 1.7 eV on Mn and 2.5 eV on Fe)", "starting_structure": "a measured one from the Crystallography Open Database", "slab": {"atoms": 120, "thickness_A": 21.1, "surface_cell": {"a": 5.51, "b": 14.31, "gamma": 92.9}}}, "values": {"surface_energy_J_per_m2": 0.57, "ionisation_energy_eV": 6.26, "electron_affinity_eV": 4.46, "ionisation_energy_hse06_eV": 6.99, "electron_affinity_hse06_eV": 4.13, "gap_at_face_eV": 1.24, "filled_surface_states_above_valence_top_eV": 0.21, "empty_surface_states_below_conduction_bottom_eV": 0.35, "tensile_surface_stress_averaged_over_directions_N_per_m": 0.3, "outer_atoms_move_out_from_slab_middle_A": {"F": -0.18}, "moment_within_spheres_of_topmost_atoms_μB": {"Fe": 3.99, "Mn": 4.1}, "their_moment_within_spheres_in_the_crystal_μB": {"Fe": 4.04, "Mn": 4.2}}, "ground_state": {"method": "r²SCAN+U", "program": "dft", "energy_above_hull_meV_per_atom": 0, "magnetic_order": "ferrimagnetic"}, "run_times": {"this_property": ["The learned potential PET-OMat, first guess at the structure, which DFT may not use (40 atoms): 9 s on 4 vCPUs (AMD EPYC).", "The learned potential PET-OMat, screening and relaxations of candidate slabs, 4 runs: from 3.1 min (at most 96 atoms, 1 face) to 16 min (at most 200 atoms, 10 faces) on 16 vCPUs (AMD EPYC), summing to 28 min.", "r²SCAN+U relaxation in a fixed cell, 8 runs (spin-polarised, cell with vacuum): from 42 s (40 atoms, 6 k-points, 7 steps) to 6.9 min (200 atoms, 4 k-points, 7 steps) on 16 vCPUs (AMD EPYC), summing to 19 min.", "r²SCAN+U single point, 15 runs (spin-polarised): from 16 s (40 atoms, 36 k-points) to 4.6 min (200 atoms, 4 k-points, cell with vacuum) on 16 vCPUs (AMD EPYC), summing to 19 min.", "r²SCAN+U single point with band energies, 5 runs (spin-polarised): from 19 s (40 atoms, 16 k-points, bands at 1 k-point) to 16 min (200 atoms, 4 k-points, bands at 12 k-points, cell with vacuum) on 16 vCPUs (AMD EPYC), summing to 30 min.", "HSE06 single point with band energies (40 atoms, 16 k-points, bands at 5 k-points, spin-polarised): 65 s on 32 vCPUs (AMD EPYC).", "HSE06 single point, 4 runs (spin-polarised, cell with vacuum): from 89 s (40 atoms, 6 k-points) to 7.7 min (120 atoms, 2 k-points) on 16 vCPUs (AMD EPYC), summing to 16 min.", "Together these used 31 vCPU-hours.", "These runs were for 4 cuts of its faces together."]}}